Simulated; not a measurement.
{"formula": "HeSiO2", "space_group": "R-3c", "property": "band gap", "method": {"name": "HSE06, without phonons or spin–orbit coupling, but for the values that name the coupling", "program": "dft"}, "values": {"band_gap_eV": 8.81, "gap_type": "direct", "valence_top_at": "Γ", "conduction_bottom_at": "Γ", "least_direct_gap_eV": 8.81, "band_gap_with_spin_orbit_eV": 8.8}, "structure": {"cell": {"a": 5.164, "c": 25.705}, "sites": [["He", "12c", 0, 0, 0.1825], ["Si", "12c", 0, 0, 0.0624], ["O", "6b", 0, 0, 0], ["O", "18e", 0.4479, 0, 0.25]], "relaxed_in": "r²SCAN", "starting_structure": "a calculated one from the Materials Project"}, "ground_state": {"method": "r²SCAN", "program": "dft", "energy_above_hull_meV_per_atom": 19, "band_gap_eV": 7.67, "magnetic_order": "none"}, "notes_on_the_results": {"notes": ["The gap with spin–orbit coupling is HSE06's, less the 0.01 eV that the coupling takes from the gap in r²SCAN on this structure."], "on_the_method": {"known_error": "In our tests on 19 crystals other than halides to which it gave over 6 eV, HSE06 missed the measured gap, mostly an edge of absorption, by 0.65 eV on average, and was usually too narrow."}}, "run_times": {"this_property": ["HSE06 single point (16 atoms, 32 k-points): 12 s on 16 vCPUs (Intel Xeon).", "r²SCAN+SOC single point with band energies (16 atoms, 49 k-points, with a search for the band edges over many further k-points): 9 s on 16 vCPUs (Intel Xeon).", "Together these used 5.6 vCPU-minutes.", "Of these, the runs added for a study of the band edges with spin–orbit coupling (methods run: r²SCAN+SOC) used 2.4 vCPU-minutes.", "A calculation may also rest on runs that weren't added for it."]}}